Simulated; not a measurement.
{"formula": "Ca2TeO5", "space_group": "C2/c", "property": "Seebeck coefficient against doping and temperature", "of": {"carriers": "holes"}, "method": {"name": "Boltzmann equation at a constant relaxation time, on r²SCAN's bands with spin–orbit coupling", "program": "The DFT code and BoltzTraP2 26.3.1", "known_error": "In our only tests with gaps over 1 eV in r²SCAN, on three oxides and TiCoSb, whose gaps reach 2.2 eV, it fell short of all 14 measured coefficients, typically by a third."}, "notes": ["BoltzTraP2 interpolated the bands from 212 k-points that symmetry leaves distinct, and misses further points near the edges by about 1 meV.", "Each mass is that of one parabolic band with as many holes and the same conductivity or Seebeck coefficient.", "The values without an axis are for grains of all orientations side by side. In so low a symmetry the axes are the conductivity's principal ones, which are found anew at each doping and temperature.", "While one sign of carrier conducts, the coefficient depends on how the relaxation time changes with energy, and not on its length. The second set of values has scattering in proportion to the density of states, which in doped crystals missed measurements by more, nearly always falling short, and sometimes had the wrong sign.", "Doping only moves the Fermi level in the static crystal's bands, which is crude at 10²¹ per cm³. Phonon drag and polarons are left out, and whether the crystal can be so doped or so heated isn't calculated.", "The remaining notes are on the crystal's structure and ground state.", "The gap in r²SCAN is typically 20 to 30% too narrow, by our tests."], "caution": "Some of these results are doubtful; see the notes after them.", "structure": {"cell": {"a": 11.067, "b": 5.427, "c": 7.504, "beta": 109.69}, "sites": [["Ca", "8f", 0.173, 0.4729, 0.3352], ["Te", "4a", 0, 0, 0], ["O", "4e", 0, 0.1249, 0.25], ["O", "8f", 0.1311, 0.2331, 0.0279], ["O", "8f", 0.1338, 0.2392, 0.6007]], "relaxed_in": "r²SCAN", "starting_structure": "a calculated one from the Alexandria database"}, "values": {"net_doping_per_cm3": [1e+18, 1e+19, 1e+20, 1e+21], "seebeck_coefficient_microvolt_per_K": {"300 K": [606, 409, 218, 76], "600 K": [704, 506, 311, 138], "900 K": [758, 560, 363, 177]}, "seebeck_coefficient_with_scattering_by_density_of_states_microvolt_per_K": {"300 K": [549, 352, 166, 33], "600 K": [639, 441, 247, 78], "900 K": [695, 497, 300, 120]}, "seebeck_coefficient_by_axis_microvolt_per_K": {"best conducting": {"300 K": [612, 414, 224, 85], "600 K": [718, 520, 325, 154], "900 K": [775, 577, 380, 193]}, "second": {"300 K": [597, 399, 208, 59], "600 K": [678, 480, 284, 102], "900 K": [720, 522, 325, 133]}, "third": {"300 K": [604, 406, 215, 64], "600 K": [685, 487, 290, 107], "900 K": [729, 531, 333, 142]}}, "conductivity_over_relaxation_time_1e18_per_ohm_m_s": {"300 K": [0.015, 0.15, 1.5, 13], "600 K": [0.013, 0.13, 1.3, 12], "900 K": [0.012, 0.12, 1.1, 10]}, "conductivity_over_relaxation_time_by_axis_1e18_per_ohm_m_s": {"best conducting": {"300 K": [0.027, 0.27, 2.7, 25], "600 K": [0.026, 0.26, 2.6, 24], "900 K": [0.024, 0.24, 2.4, 23]}, "second": {"300 K": [0.016, 0.16, 1.5, 11], "600 K": [0.012, 0.12, 1.2, 9.1], "900 K": [0.009, 0.09, 0.88, 7.0]}, "third": {"300 K": [0.0029, 0.029, 0.29, 2.2], "600 K": [0.0024, 0.024, 0.23, 1.8], "900 K": [0.0018, 0.018, 0.18, 1.5]}}, "fermi_level_below_the_valence_band_top_eV": {"300 K": [-0.12, -0.06, 0.01, 0.13], "600 K": [-0.3, -0.18, -0.05, 0.11], "900 K": [-0.5, -0.32, -0.14, 0.07]}, "conductivity_mass_in_electron_masses": {"300 K": [1.8, 1.8, 1.9, 2.2], "600 K": [2.1, 2.1, 2.1, 2.4], "900 K": [2.4, 2.4, 2.5, 2.7]}, "seebeck_mass_in_electron_masses": {"300 K": [2.4, 2.4, 2.4, 2.6], "600 K": [2.6, 2.6, 2.6, 2.7], "900 K": [2.6, 2.6, 2.6, 2.6]}, "highest_power_factor_over_relaxation_time_1e10_W_per_m_K2_s": {"300 K": 8.4, "600 K": 23, "900 K": 33}, "doping_at_that_power_factor_per_cm3": {"300 K": 3e+20, "600 K": 1e+21, "900 K": 1e+21}, "seebeck_coefficient_at_that_power_factor_microvolt_per_K": {"300 K": 138, "600 K": 141, "900 K": 177}, "gap_of_these_bands_eV": 3.13}, "ground_state": {"method": "r²SCAN", "program": "dft", "energy_above_hull_meV_per_atom": 8, "magnetic_order": "none"}, "notes_on_the_results": {"notes": ["The bands have a gap of 3.13 eV, against a gap of 3.12 eV without spin–orbit coupling.", "Within 0.3 eV of their top, the valence bands have maxima at the zone-boundary point k = (1, 0, 0) (one valley). Here k is in the reciprocal axes of the conventional cell. Valleys with a barrier of under 15 meV between them count as one.", "The highest power factor is sought among the dopings of 10¹⁷ to 10²¹ per cm³ that give the coefficient the carriers' own sign, and leave the Fermi level within 0.5 eV of the gap. At 900 K it is still rising at one of those limits.", "The remaining notes are on the crystal's structure and ground state.", "Another structure of this formula, one built by analogy with a form of Ca₂UO₅, in space group P2_1/c, lies 6 meV per atom below the crystal."]}, "run_times": {"this_property": ["r²SCAN+SOC single point with band energies, 3 runs (16 atoms, 50 k-points): from 19 s (bands at 29 k-points) to 62 s (bands at 165 k-points) on 16 vCPUs (Intel Xeon), summing to 1.9 min.", "BoltzTraP2, band interpolation and Boltzmann transport (16 atoms, 10 bands, 212 irreducible k-points): 5 s on 4 vCPUs (AMD EPYC).", "BoltzTraP2, band interpolation and search for valleys (16 atoms, 10 bands, 212 irreducible k-points): 3 s on 4 vCPUs (AMD EPYC).", "Together these used 30 vCPU-minutes."]}}